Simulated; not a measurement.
{"formula": "La2IrZnC", "space_group": "P4/mmm", "property": "Bader charges", "method": {"name": "r²SCAN, with Bader's analysis of the density", "program": "our DFT code", "known_error": "In our tests on over 100 crystals, our DFT code's and VASP's mean charges of an element differed by 0.01 e in the median, and by about 0.3 e at most, in perchlorates, where our DFT code's match a calculation with all the electrons."}, "notes": ["A Bader charge is not an oxidation state: in a salt it's usually smaller, and in an alloy it also counts how the atoms share the space.", "Our own script averages the atoms' charges, and gives any maximum of the density on a bond between two like atoms of a non-metal or metalloid to those atoms.", "Electrons between the atoms, as in an electride, count as an atom's unless the density has a maximum there.", "The values leave out spin–orbit coupling."], "structure": {"cell": {"a": 5.379, "c": 3.858}, "sites": [["La", "2e", 0, 0.5, 0.5], ["Ir", "1a", 0, 0, 0], ["Zn", "1c", 0.5, 0.5, 0], ["C", "1b", 0, 0, 0.5]], "relaxed_in": "r²SCAN", "starting_structure": "a calculated one from the Alexandria database"}, "values": {"mean_charges_e": {"La": 1.48, "Ir": -0.79, "Zn": -0.89, "C": -1.29}, "mean_basin_volumes_Å3": {"La": 23.0, "Ir": 26.7, "Zn": 27.1, "C": 11.8}}, "ground_state": {"method": "r²SCAN", "program": "our DFT code", "energy_above_hull_meV_per_atom": 55, "magnetic_order": "none"}, "run_times": {"this_property": ["Our DFT code, r²SCAN single point with Bader charges (5 atoms, 784 k-points): 13 s on 4 vCPUs (AMD EPYC)."]}}